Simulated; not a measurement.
{"formula": "La4Co2Ag", "space_group": "Cmcm", "property": "Bader charges", "method": {"name": "r²SCAN, with Bader's analysis of the density", "program": "our DFT code", "known_error": "In our tests on over 100 crystals, our DFT code's and VASP's mean charges of an element differed by 0.01 e in the median, and by about 0.3 e at most, in perchlorates, where our DFT code's match a calculation with all the electrons."}, "notes": ["Sites are numbered by element in the order of the structure's list, and are given only where an element's atoms differ by 0.05 e or more.", "A Bader charge is not an oxidation state: in a salt it's usually smaller, and in an alloy it also counts how the atoms share the space.", "Our own script averages the atoms' charges, and gives any maximum of the density on a bond between two like atoms of a non-metal or metalloid to those atoms.", "Electrons between the atoms, as in an electride, count as an atom's unless the density has a maximum there.", "The remaining notes are on the crystal's structure and ground state.", "r²SCAN puts the magnetic metals Cr, Fe and Co too low in energy beside many of their compounds, so one that has been made can seem unstable, most of all where that element is among its competing phases."], "structure": {"cell": {"a": 4.685, "b": 11.945, "c": 13.287}, "sites": [["La", "4a", 0, 0, 0], ["La", "4c", 0, 0.4103, 0.25], ["La", "8f", 0, 0.2806, 0.6042], ["Co", "8f", 0, 0.3961, 0.0453], ["Ag", "4c", 0, 0.1063, 0.25]], "relaxed_in": "r²SCAN", "starting_structure": "a calculated one from the Alexandria database"}, "values": {"mean_charges_e": {"La": 0.96, "Co": -1.26, "Ag": -1.32}, "charges_of_unlike_sites_e": {"La1": 0.97, "La2": 1.03, "La3": 0.93}, "mean_basin_volumes_Å3": {"La": 26.6, "Co": 22.3, "Ag": 34.7}}, "ground_state": {"method": "r²SCAN", "program": "our DFT code", "energy_above_hull_meV_per_atom": 76, "magnetic_order": "none"}, "run_times": {"this_property": ["Our DFT code, r²SCAN single point with Bader charges (14 atoms, 288 k-points): 25 s on 16 vCPUs (AMD EPYC)."]}}